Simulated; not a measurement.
{"formula": "Mn2NiCuSb2", "space_group": "R3m", "property": "Mössbauer parameters", "of": {"nucleus": "121Sb"}, "method": {"name": "r²SCAN", "program": "dft", "known_error": "In our tests its isomer shifts missed 16 measured ones by 0.5 mm/s on average, and its quadrupole couplings missed 83 measured ones of various elements, three of them Sb's, by 10% in the median."}, "notes": ["The parameters are for atoms at rest. Velocities are for the γ ray of 37.13 keV. The coupling is eQVzz, for the ground level's tabulated quadrupole moment Q of −543 mb (Stone, IAEA, INDC(NDS)-0833, 2021). A site's number counts its element's sites in the structure's order.", "The hyperfine field rests on the calculated magnetic order, leaves out its orbital and dipolar parts, and isn't given as a value. At Sb in Pd₂MnSb it was 15% too large (Phys. Rev. C 13, OSTI 7362589).", "The isomer shift is against InSb, from the density at the nucleus by a straight line that is fitted to the measured shifts of 16 sites. In our tests that line put InSb itself at +0.47 mm/s, and not at zero. How well it ranks similar crystals hasn't been tested.", "Spin–orbit coupling is left out, which can move the gradients at and beside Sb. In our tests it moved some heavy elements' by next to nothing, and Bi's in Bi₂Se₃ by over half.", "The gradients are those of the magnetic state, whose order, uneven filling of the orbitals or slight distortion can give a site a gradient or an asymmetry that the structure's symmetry forbids.", "The remaining notes are on the crystal's structure and ground state.", "r²SCAN can give a metal moments that are too large, or that the real one lacks, and can choose the wrong order.", "r²SCAN's large moments on Mn made several metals' volumes over 5% too large in our tests."], "structure": {"cell": {"a": 4.235, "c": 20.768}, "sites": [["Mn", "3a", 0, 0, 0], ["Mn", "3a", 0, 0, 0.4942], ["Ni", "3a", 0, 0, 0.1215], ["Cu", "3a", 0, 0, 0.6224], ["Sb", "3a", 0, 0, 0.2446], ["Sb", "3a", 0, 0, 0.7493]], "relaxed_in": "r²SCAN", "starting_structure": "a calculated one from the Materials Project"}, "values": {"sites": {"Sb1": {"isomer_shift_mm_per_s": 1.36, "quadrupole_coupling_mm_per_s": 1.4, "Vzz_1e21_V_per_m2": -3.18, "asymmetry": 0, "Vzz_axis": "along c (towards a neighbouring Ni)", "contact_hyperfine_field_T": null}, "Sb2": {"isomer_shift_mm_per_s": 1.75, "quadrupole_coupling_mm_per_s": -1.94, "Vzz_1e21_V_per_m2": 4.42, "asymmetry": 0, "Vzz_axis": "along c (towards a neighbouring Cu)", "contact_hyperfine_field_T": null}}, "mean_isomer_shift_mm_per_s": 1.55}, "ground_state": {"method": "r²SCAN", "program": "dft", "energy_above_hull_meV_per_atom": 2, "magnetic_order": "ferromagnetic"}, "notes_on_the_results": {"notes": ["At Sb1 the calculation gives a contact hyperfine field of +84.4 T, counted as positive along the crystal's net spin moment.", "At Sb2 the calculation gives a contact hyperfine field of +71.3 T, counted as positive along the crystal's net spin moment.", "By Löwdin's projections, Sb1's valence shell holds 1.71 s and 4.12 p electrons, of which the p orbital along the axis of Vzz holds 1.37 electrons, and the two across it 1.37 each on average; Sb2's valence shell holds 1.69 s and 4.03 p electrons, of which the p orbital along the axis of Vzz holds 1.34 electrons, and the two across it 1.35 each on average. These counts move charge from anions to cations, so they compare only between sites with like neighbours, and to about 0.03 electron. In our tests an imbalance of under 0.2 electron followed the gradient poorly. In a few test crystals an s electron was worth about −19 mm/s of shift, and a p electron +1."]}, "run_times": {"this_property": ["r²SCAN single point with electric field gradients, 2 runs (6 atoms, spin-polarised): 66 s (1,728 k-points) and 1.9 min (4,000 k-points) on 16 vCPUs (AMD EPYC).", "r²SCAN single point (6 atoms, 864 k-points, spin-polarised): 1.7 min on 4 vCPUs (AMD EPYC).", "Together these used 55 vCPU-minutes."]}}